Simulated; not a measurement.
{"formula": "BaPb5S6", "space_group": "C2/m", "property": "electric field gradients and quadrupole couplings", "method": {"name": "r²SCAN+rVV10", "program": "dft", "known_error": "In our tests on 74 crystals, 83 quadrupole couplings of various elements lay typically 10% from the measured ones, and within 25% four times in five, though small ones can be far off."}, "notes": ["The gradients are for atoms at rest. Vzz is the tensor's principal value of largest size. A coupling is the size of eQVzz/h, for the isotope's tabulated quadrupole moment Q (Stone, IAEA, INDC(NDS)-0833, 2021). A site's number counts its element's sites in the structure's order.", "Spin–orbit coupling is left out, which can move the gradients at and beside Pb. In our tests it moved some heavy elements' by next to nothing, and Bi's in Bi₂Se₃ by over half.", "We haven't compared a gradient at Pb1, Pb2 and Pb3 with measurement, so the known error doesn't cover it.", "The remaining notes are on the crystal's structure and ground state.", "Without spin–orbit coupling, the gap in r²SCAN+rVV10 of a compound of Pb, Bi or Po can be far wider than the real one, as it is in PbTe and Bi₂Te₃.", "With spin–orbit coupling a gap in r²SCAN+rVV10 is usually too narrow, so it needn't be nearer the real one than the gap without."], "values": {"sites": {"Ba": {"Vzz_1e21_V_per_m2": -1.73, "asymmetry": 0.02, "isotope": "137Ba", "quadrupole_coupling_size_MHz": 9.87, "highest_NQR_line_MHz": 4.93}, "Pb1": {"Vzz_1e21_V_per_m2": -4.03, "asymmetry": 0.48}, "Pb2": {"Vzz_1e21_V_per_m2": 2.38, "asymmetry": 0.11}, "Pb3": {"Vzz_1e21_V_per_m2": 3.04, "asymmetry": 0.17}, "S1": {"Vzz_1e21_V_per_m2": -3.67, "asymmetry": 0.04, "Vzz_axis": "along its bonds to Ba and Pb", "isotope": "33S", "quadrupole_coupling_size_MHz": 6.16, "highest_NQR_line_MHz": 3.08}, "S2": {"Vzz_1e21_V_per_m2": -2.99, "asymmetry": 0.22, "Vzz_axis": "along its bonds to Ba and Pb", "isotope": "33S", "quadrupole_coupling_size_MHz": 5.02, "highest_NQR_line_MHz": 2.53}}}, "structure": {"cell": {"a": 7.395, "b": 12.752, "c": 7.359, "beta": 109.4}, "sites": [["Ba", "2a", 0, 0, 0], ["Pb", "2d", 0, 0.5, 0.5], ["Pb", "4g", 0, 0.3356, 0], ["Pb", "4h", 0, 0.1687, 0.5], ["S", "4i", 0.2624, 0, 0.7511], ["S", "8j", 0.242, 0.3285, 0.7433]], "relaxed_in": "r²SCAN+rVV10", "starting_structure": "a calculated one from the Alexandria database"}, "ground_state": {"method": "r²SCAN+rVV10", "program": "dft", "energy_above_hull_meV_per_atom": 6, "magnetic_order": "none"}, "notes_on_the_results": {"notes": ["By Löwdin's projections, S1's p orbital along the axis of Vzz holds 1.62 electrons, and the two across it 1.55 each on average; S2's p orbital along the axis of Vzz holds 1.61 electrons, and the two across it 1.55 each on average. These counts move charge from anions to cations, so they compare only between sites with like neighbours, and to about 0.03 electron. In our tests an imbalance of under 0.2 electron followed the gradient poorly."]}, "run_times": {"this_property": ["r²SCAN+rVV10 single point with electric field gradients (12 atoms, 5×5×5 k-mesh): 12 s on 16 vCPUs (Intel Xeon).", "r²SCAN+rVV10 single point (12 atoms, 5×5×5 k-mesh): 14 s on 16 vCPUs (Intel Xeon).", "Together these used 6.9 vCPU-minutes."]}}